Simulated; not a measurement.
{"formula": "MnNb2O6", "space_group": "C2/m", "property": "effective masses", "method": {"name": "r²SCAN+U without spin–orbit coupling or phonons, as the bare bands' conductivity masses, averaged over each edge's carriers at 300 K", "program": "The DFT code and BoltzTraP2 26.3.1"}, "notes": ["A carrier's mass is the harmonic mean over directions.", "The distance to the next band is the least at one k-point, among the states within 0.1 eV of the edge.", "The moments are held in their order, which a real crystal may have lost at 300 K. Another order, even of nearly the same energy, can halve or double a heavy mass.", "Values are capped at 50 mₑ. A heavier mass is only rough, and the interpolation's noise can make it far too light.", "These masses can depend strongly on the U, and with the same U two codes differed by a quarter in one of our tests. Real carriers in such a crystal may hop as small polarons, which are left out.", "The remaining notes are on the crystal's structure and ground state.", "In our tests on oxides of divalent Mn or Ni, the gap in r²SCAN with a U was mostly too narrow, by up to 1.8 eV.", "r²SCAN+U can choose the wrong magnetic order, or give one to a crystal that really has none."], "caution": "Some of these results are doubtful; see the notes after them.", "values": {"electron_mass_mₑ": 2.1, "electron_masses_by_direction_mₑ": {"along b": 0.85, "normal to the bc plane": 4.4, "along c": 20}, "electron_density_of_states_mass_mₑ": 4.9, "effective_density_of_conduction_states_at_300_K_per_cm3": 2.8e+20, "distance_to_the_next_conduction_band_of_its_spin_eV": 0.01, "hole_mass_mₑ": 11, "hole_masses_by_direction_mₑ": {"at 18° from the normal to the ab plane": 7.0, "along b": 8.2, "at 18° from a": "over 50"}, "hole_density_of_states_mass_mₑ": 14, "effective_density_of_valence_states_at_300_K_per_cm3": 1.3e+21, "distance_to_the_next_valence_band_of_its_spin_eV": 0.65}, "structure": {"cell": {"a": 9.902, "b": 3.768, "c": 6.8, "beta": 115.3}, "sites": [["Mn", "2a", 0, 0, 0], ["Nb", "4i", 0.1819, 0, 0.6422], ["O", "4i", 0.017, 0, 0.7036], ["O", "4i", 0.3027, 0, 0.4322], ["O", "4i", 0.3452, 0, 0.8992]], "relaxed_in": "r²SCAN+U (U = 1.7 eV on Mn)", "starting_structure": "a calculated one from the Open Quantum Materials Database"}, "ground_state": {"method": "r²SCAN+U", "program": "dft", "energy_above_hull_meV_per_atom": 44, "magnetic_order": "antiferromagnetic"}, "notes_on_the_results": {"notes": ["Holes: 6.96 mₑ at 18° from the normal to the ab plane, 8.19 along b and 66 at 18° from a, with a harmonic mean of 10.7. Their density-of-states mass, with all bands and valleys, is 13.6 mₑ. At the edge's own wavevector, the next band of its spin lies 0.75 eV lower. Among the states within 0.1 eV of the edge, that vertical distance falls to about 0.65 eV.", "The magnetic cell is twice as large as the crystal's primitive cell. That folds the bands, so the next band can be the same one, brought from another wavevector.", "The remaining notes are on the crystal's structure and ground state.", "The crystal lies 44 meV per atom above another structure of this formula, a measured one (COD 8103682) in space group Pbcn."], "on_the_method": {"known_error": "We have no test on magnets or on bands as narrow as its holes', whose masses depend strongly on the functional and the U, and whose real carriers often hop as small polarons."}}, "run_times": {"this_property": ["r²SCAN+U single point with band energies, 6 runs (18 atoms, 200 k-points, spin-polarised): from 11 s (bands at 1 k-point) to 50 s (bands at 320 k-points) on 16 vCPUs (AMD EPYC), summing to 3.0 min.", "BoltzTraP2, band interpolation and Boltzmann transport (18 atoms, 10 bands, 586 irreducible k-points): 9 s on 4 vCPUs (AMD EPYC).", "Together these used 49 vCPU-minutes."]}}